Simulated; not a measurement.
{"material": "amorphous Sn₀.₉La₀.₁O₁.₉₅ on SiGe", "family": "amorphous insulators on silicon, germanium and other cubic channels", "design": {"channel": "SiGe", "host": "Sn", "guest": "La", "share": 0.1, "nitrogen": 0}, "what": "one cell of amorphous Sn₀.₉La₀.₁O₁.₉₅", "formula": "La4Sn33O72", "method": "Quenched from the melt with the learned potential PET-MAD, which also gave the vibrations, and relaxed with its cell in r²SCAN (our DFT code). The gap with vibrations is from one snapshot, so its difference from the gap at rest is noisy. A gap is at Γ. It passes over one filled level for every 20 anions, and up to as many empty ones that are spread over fewer than ten atoms. The optical permittivity is from r²SCAN in VASP.", "check_against_measurements": {"summary": "This method failed its check, against internal photoemission from one group on 12 channels and photoemission from seven groups on silicon. Between channels, a change in the insulator's conduction edge over the channel's valence edge was 0.68 eV off (root mean square), where 0.5 was allowed and predicting no change gives 0.70. A change of insulator was 0.69 eV off for electrons, against 0.64, and 0.87 for holes, against 0.92. Without silica, both were about twice as far off as predicting no change. Against internal photoemission, the conduction edges of insulators other than silica lay 0.5 eV too low on silicon, on average, and 0.5 eV too high on germanium. Barriers for holes were 0.7 eV too high on average, and Al₂O₃'s and HfO₂'s on silicon 0.9 to 2.3 eV too high. Nine of the alloy channels weren't compared, SiGe among them. The channel's gap, which the barrier for electrons subtracts, is unchecked, as are the density, the permittivity and the bonds.", "properties": {}}, "caveats": ["By our own rule, a cell is partly crystallised if its cations' strongest Bragg peak is over half a perfect crystal's. Glassy ones have 0.15 to 0.4 of it, and some lie between.", "The hybrid's gaps of these glasses can miss those of real films by about 2 eV either way. Silica's is 9.9 eV against a measured 8.9 (Afanas'ev and Stesmans, 2000)."], "quench_ps": 13.8, "partly_crystallised": false, "density_g_cm3": 6.235, "optical_permittivity_zz": 4.036, "gap_ev": {"r2scan": 1.768, "hse06": 2.777, "dielectric_dependent_pbe0": 3.489, "dielectric_dependent_pbe0_with_vibrations": 3.435}, "cations": {"La": {"anions_around": 7.25, "median_bond_angstrom": 2.502}, "Sn": {"anions_around": 5.818, "median_bond_angstrom": 2.075}}, "largest_force_left_ev_angstrom": 0.044, "structure_from_learned_potential": {"lattice_angstrom": [[11.44, 0.0, 0.0], [0.0, 11.44, 0.0], [0.0, 0.0, 11.44]], "sites_fractional": [["Sn", 0.7923, 0.5741, 0.6845], ["La", 0.1972, 0.4937, 0.0937], ["Sn", 0.5635, 0.5926, 0.9046], ["O", 0.3084, 0.3275, 0.4261], ["Sn", 0.5956, 0.6465, 0.1736], ["O", 0.1394, 0.126, 0.8682], ["Sn", 0.8579, 0.887, 0.9872], ["O", 0.2896, 0.2451, 0.6811], ["O", 0.3579, 0.7743, 0.3832], ["O", 0.6967, 0.7767, 0.4671], ["O", 0.6317, 0.1999, 0.364], ["Sn", 0.9127, 0.5439, 0.449], ["O", 0.5691, 0.3144, 0.6807], ["O", 0.1884, 0.0376, 0.6712], ["O", 0.7612, 0.2767, 0.1371], ["O", 0.8288, 0.7918, 0.1406], ["O", 0.1728, 0.7791, 0.9175], ["O", 0.7975, 0.2641, 0.5115], ["La", 0.8924, 0.3681, 0.8943], ["Sn", 0.2795, 0.6824, 0.5233], ["La", 0.0765, 0.2125, 0.6314], ["Sn", 0.3281, 0.939, 0.321], ["O", 0.9084, 0.6551, 0.5856], ["O", 0.5184, 0.9458, 0.6894], ["O", 0.0061, 0.9731, 0.9778], ["O", 0.2343, 0.2326, 0.0814], ["O", 0.8938, 0.1622, 0.2819], ["Sn", 0.4147, 0.8118, 0.7236], ["Sn", 0.12, 0.9083, 0.5722], ["O", 0.74, 0.5551, 0.1346], ["O", 0.7474, 0.5116, 0.5078], ["O", 0.526, 0.4016, 0.4732], ["O", 0.4647, 0.1482, 0.8289], ["O", 0.4146, 0.6767, 0.8338], ["Sn", 0.7262, 0.1186, 0.2268], ["O", 0.5191, 0.6157, 0.3279], ["Sn", 0.756, 0.2437, 0.6742], ["O", 0.9399, 0.552, 0.7968], ["Sn", 0.1504, 0.9495, 0.8521], ["O", 0.5962, 0.7385, 0.0218], ["Sn", 0.4297, 0.4575, 0.338], ["Sn", 0.9, 0.6339, 0.108], ["O", 0.6734, 0.4326, 0.9289], ["O", 0.0569, 0.8453, 0.734], ["O", 0.2876, 0.8425, 0.6052], ["O", 0.5663, 0.0677, 0.1746], ["Sn", 0.5879, 0.9089, 0.0994], ["Sn", 0.2334, 0.2288, 0.2655], ["O", 0.1101, 0.0963, 0.2151], ["O", 0.1055, 0.3638, 0.2521], ["O", 0.4925, 0.9441, 0.4191], ["O", 0.7682, 0.9193, 0.8438], ["Sn", 0.3604, 0.082, 0.7017], ["O", 0.5258, 0.2755, 0.0253], ["O", 0.5401, 0.9692, 0.9453], ["O", 0.2285, 0.977, 0.0231], ["O", 0.0679, 0.674, 0.147], ["O", 0.2853, 0.5506, 0.405], ["O", 0.1181, 0.7554, 0.4776], ["O", 0.7563, 0.992, 0.0943], ["O", 0.9609, 0.8955, 0.3271], ["O", 0.697, 0.192, 0.8414], ["Sn", 0.7916, 0.832, 0.3284], ["O", 0.4474, 0.4547, 0.856], ["O", 0.3375, 0.3862, 0.212], ["Sn", 0.9326, 0.3225, 0.1999], ["Sn", 0.0993, 0.1195, 0.0399], ["Sn", 0.1539, 0.4225, 0.4211], ["O", 0.0287, 0.4184, 0.5376], ["O", 0.9263, 0.7229, 0.9474], ["O", 0.3524, 0.1036, 0.2659], ["O", 0.2004, 0.6441, 0.6876], ["O", 0.1911, 0.8481, 0.2354], ["O", 0.5953, 0.412, 0.2672], ["Sn", 0.2563, 0.8078, 0.0771], ["Sn", 0.062, 0.6757, 0.8167], ["Sn", 0.4162, 0.3189, 0.5836], ["Sn", 0.5521, 0.3048, 0.8537], ["O", 0.0653, 0.5662, 0.361], ["O", 0.4575, 0.6994, 0.5835], ["O", 0.4083, 0.8902, 0.1506], ["O", 0.3122, 0.6494, 0.0963], ["O", 0.8855, 0.6777, 0.3216], ["O", 0.6227, 0.8062, 0.247], ["O", 0.9556, 0.4682, 0.0829], ["O", 0.1888, 0.984, 0.4226], ["O", 0.6623, 0.6466, 0.773], ["Sn", 0.5297, 0.7672, 0.4323], ["Sn", 0.0253, 0.0638, 0.3651], ["La", 0.402, 0.108, 0.0445], ["Sn", 0.6018, 0.0671, 0.4789], ["O", 0.1166, 0.2142, 0.4166], ["O", 0.9931, 0.0301, 0.5363], ["O", 0.9173, 0.2268, 0.7464], ["O", 0.7328, 0.9967, 0.362], ["O", 0.8523, 0.4167, 0.3269], ["O", 0.3298, 0.941, 0.8159], ["Sn", 0.3072, 0.5343, 0.7796], ["Sn", 0.0645, 0.7449, 0.3084], ["O", 0.6888, 0.0797, 0.6341], ["O", 0.4513, 0.1397, 0.5533], ["Sn", 0.6958, 0.366, 0.4144], ["O", 0.7765, 0.4092, 0.7301], ["Sn", 0.6335, 0.3919, 0.0994], ["Sn", 0.6346, 0.0225, 0.8069], ["O", 0.3384, 0.4731, 0.6229], ["O", 0.1692, 0.5272, 0.8861], ["O", 0.5163, 0.5286, 0.0708], ["O", 0.9786, 0.2447, 0.0476]]}, "structure_after_r2scan": {"lattice_angstrom": [[11.288, -0.154, 0.047], [-0.154, 11.52, -0.005], [0.047, -0.005, 11.523]], "sites_fractional": [["Sn", 0.7962, 0.5691, 0.6844], ["La", 0.2021, 0.4961, 0.0936], ["Sn", 0.5664, 0.5926, 0.904], ["O", 0.3078, 0.3261, 0.4274], ["Sn", 0.5877, 0.6485, 0.1701], ["O", 0.1485, 0.1244, 0.8737], ["Sn", 0.8526, 0.8836, 0.9872], ["O", 0.2943, 0.2378, 0.6879], ["O", 0.3547, 0.7749, 0.3787], ["O", 0.6956, 0.7771, 0.4636], ["O", 0.6301, 0.1984, 0.362], ["Sn", 0.9146, 0.5451, 0.4481], ["O", 0.5708, 0.3109, 0.6812], ["O", 0.1854, 0.0372, 0.6736], ["O", 0.7591, 0.2785, 0.1372], ["O", 0.8319, 0.7914, 0.1437], ["O", 0.1698, 0.7785, 0.9197], ["O", 0.7935, 0.2613, 0.5096], ["La", 0.8944, 0.3641, 0.8954], ["Sn", 0.2741, 0.6889, 0.5203], ["La", 0.0829, 0.2129, 0.6271], ["Sn", 0.3285, 0.9422, 0.3219], ["O", 0.9142, 0.6523, 0.587], ["O", 0.5178, 0.944, 0.6913], ["O", 0.0017, 0.9746, 0.9746], ["O", 0.2369, 0.2329, 0.0846], ["O", 0.8933, 0.1639, 0.2793], ["Sn", 0.4089, 0.8101, 0.7221], ["Sn", 0.1168, 0.9103, 0.5723], ["O", 0.7354, 0.5593, 0.1383], ["O", 0.7491, 0.5072, 0.5098], ["O", 0.5281, 0.4013, 0.4769], ["O", 0.4712, 0.1434, 0.8285], ["O", 0.4185, 0.6753, 0.8303], ["Sn", 0.7253, 0.1186, 0.2259], ["O", 0.5185, 0.6152, 0.3274], ["Sn", 0.7589, 0.2435, 0.6731], ["O", 0.9432, 0.5508, 0.798], ["Sn", 0.1474, 0.9491, 0.8546], ["O", 0.5984, 0.739, 0.0194], ["Sn", 0.4312, 0.4568, 0.3447], ["Sn", 0.8987, 0.6346, 0.1041], ["O", 0.6782, 0.4345, 0.9323], ["O", 0.0572, 0.8421, 0.735], ["O", 0.2877, 0.8486, 0.6006], ["O", 0.5653, 0.069, 0.1713], ["Sn", 0.5844, 0.9098, 0.0994], ["Sn", 0.233, 0.2293, 0.2655], ["O", 0.108, 0.0948, 0.2144], ["O", 0.1045, 0.3639, 0.2515], ["O", 0.4928, 0.945, 0.4201], ["O", 0.7671, 0.9232, 0.8449], ["Sn", 0.3631, 0.077, 0.7027], ["O", 0.5233, 0.2781, 0.0229], ["O", 0.5383, 0.9673, 0.9463], ["O", 0.2252, 0.9742, 0.0254], ["O", 0.0679, 0.6777, 0.1458], ["O", 0.2895, 0.5498, 0.4154], ["O", 0.1126, 0.7577, 0.478], ["O", 0.7566, 0.9889, 0.096], ["O", 0.96, 0.8964, 0.3278], ["O", 0.702, 0.1944, 0.8422], ["Sn", 0.7899, 0.8324, 0.3247], ["O", 0.4526, 0.4544, 0.8516], ["O", 0.3338, 0.3941, 0.2175], ["Sn", 0.9314, 0.3242, 0.1985], ["Sn", 0.0988, 0.1192, 0.0412], ["Sn", 0.1546, 0.4249, 0.4164], ["O", 0.0295, 0.4205, 0.5339], ["O", 0.9193, 0.7224, 0.9461], ["O", 0.3516, 0.106, 0.2655], ["O", 0.2084, 0.6474, 0.6888], ["O", 0.1894, 0.8502, 0.2375], ["O", 0.5922, 0.408, 0.2682], ["Sn", 0.2509, 0.8085, 0.0798], ["Sn", 0.0654, 0.6759, 0.8152], ["Sn", 0.4171, 0.3148, 0.5854], ["Sn", 0.5567, 0.3055, 0.8532], ["O", 0.0694, 0.5689, 0.3572], ["O", 0.4527, 0.7014, 0.5808], ["O", 0.4057, 0.8931, 0.1517], ["O", 0.3162, 0.6558, 0.0984], ["O", 0.8846, 0.679, 0.3259], ["O", 0.6176, 0.807, 0.245], ["O", 0.9536, 0.4696, 0.0824], ["O", 0.1886, 0.9861, 0.4236], ["O", 0.6681, 0.6426, 0.7731], ["Sn", 0.527, 0.769, 0.4291], ["Sn", 0.0223, 0.0634, 0.3648], ["La", 0.4015, 0.1073, 0.0437], ["Sn", 0.6058, 0.0685, 0.4797], ["O", 0.1135, 0.2134, 0.4137], ["O", 0.9901, 0.0289, 0.5357], ["O", 0.9238, 0.2307, 0.7415], ["O", 0.7334, 0.9971, 0.3601], ["O", 0.8528, 0.4169, 0.3261], ["O", 0.326, 0.9372, 0.8152], ["Sn", 0.311, 0.532, 0.7768], ["Sn", 0.0611, 0.7463, 0.3086], ["O", 0.6907, 0.0793, 0.6355], ["O", 0.4525, 0.1374, 0.5538], ["Sn", 0.6961, 0.364, 0.413], ["O", 0.778, 0.4064, 0.7327], ["Sn", 0.6324, 0.3943, 0.1008], ["Sn", 0.6338, 0.0245, 0.8084], ["O", 0.3322, 0.4609, 0.6264], ["O", 0.1739, 0.5265, 0.8863], ["O", 0.5128, 0.5269, 0.068], ["O", 0.9818, 0.2461, 0.0478]]}, "run_times": ["r²SCAN and HSE06 on the channel's crystal in our DFT code (8 atoms): 40 s on 16 vCPUs (AMD EPYC).", "melt, quench and vibrations of the glass with PET-MAD, 6 runs (109 atoms): 833 to 1,962 s each on 4 vCPUs (AMD EPYC, Intel Xeon).", "r²SCAN relaxation of the glass in our DFT code, 6 runs (109 atoms): 320 to 971 s each on 16 vCPUs (Intel Xeon).", "levels of the glass in our DFT code, once with HSE06 and twice with dielectric-dependent PBE0, 6 runs (109 atoms): 353 to 1,019 s each on 16 vCPUs (AMD EPYC, Intel Xeon).", "melt and quench of the insulator on the channel with PET-MAD, 10 runs (228 atoms): 591 to 2,009 s each on 16 vCPUs (AMD EPYC, Intel Xeon).", "r²SCAN relaxation of the stack in our DFT code, 10 runs (228 atoms): 285 to 948 s each on 16 vCPUs (AMD EPYC, Intel Xeon)."]}